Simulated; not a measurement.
{"property": "binding of a point defect to a dislocation", "host": "Si", "host_structure": "diamond-cubic", "dislocation": "30° Shockley partial", "burgers_vector": "1/6⟨112⟩, 2.22 Å long", "line": "⟨110⟩", "glide_plane": "{111}", "form": "glide set, with its core atoms paired along the line", "defect": "interstitial Cr", "series": ["Interstitials at the 30° Shockley partial in Si, by defect", "Interstitial Cr at the dislocations of Si, by dislocation", "Interstitial Cr at the 30° Shockley partial in diamond-cubic elements, by host"], "definition": "The defect's energy in the perfect crystal less that at its best place found at the core, each over the same cell without it, so that a positive value means attraction. The defect is defined by the atoms added and removed, and may take any shape. The main value has the Fermi level at the middle of each method's own gap, and on each side the charge that HSE06 makes stable there, among those found. The cores' own bands keep their filling.", "cell": "A periodic cell of 576 atoms, 15.4 Å long along the line, has two straight dislocations of opposite sign, joined by a ribbon of intrinsic stacking fault. Each lies 18 Å from the nearest other, and the cell was strained to cancel its mean stress, except along the line. One dislocation takes the defect.", "method": "Plane-wave PAW DFT in our DFT code, at 0 K, with no vibrations or spin–orbit coupling. Every run has a cutoff of 330 eV (the middle of its fade, and below the program's default for many elements) and Gaussian smearing of 0.01 eV. r²SCAN relaxed the structures, at its own lattice. The values in HSE06 and a dielectric-dependent r²SCAN hybrid (8.5% exact exchange, which is 1/ε∞ in r²SCAN) are single points on those. Each supercell's energy follows our DFT code's search for lower electronic states, magnetic ones included. The reference is a perfect supercell of 576 atoms with the same length along the line. Forces are under 0.02 eV/Å, at the k-point (¼, ¼, ¼). Charged cells have Kumagai and Oba's correction, with r²SCAN's static permittivity (a mean of 11.7), and the two cells are aligned by the potential at the atoms farthest from the cores. A charge counts only where our own test finds its carriers bound to the defect, and not spread through the cell or along a core. A carrier that only a hybrid's own relaxation would trap is missed.", "search": "At the core the learned potential PET-OMat made 96 relaxations, from unlike hollows and other places and from random leaps. At each charge of the main search another learned potential relaxed 76 starts. In 64 more in all, the interstitial had changed places with a near atom. DFT relaxed 13 structures: the lowest of those, and at other charges its own lowest. The perfect crystal was searched likewise, with 3 in DFT.", "known_errors": "This kind of calculation missed its small check against measurements. In Si, r²SCAN binds neutral O 44% and neutral B 90% more strongly than measured, and neutral Au 53% more weakly, though measurements average over sites. A weaker check of sites, mostly against images of nitride alloys, passed with 9 of 10: in eight cases in GaN, AlN and diamond (four from one experiment) r²SCAN puts the solute on the observed side of the core, as its size alone would, and in GaN it picks the dislocation that gathers more Al, but not the one that gathers more Mg. Binding energies in other hosts, and the charge levels, are unchecked. In 15 repeats, a cell with 1.8 times the atoms changed r²SCAN's binding by 0.025 eV (3%) on average, and by up to 0.08 eV (20%) for a charged dopant in GaAs. In 5, a longer line changed it by 0.016 eV (1%) on average. In 29 random cases, two searches from different seeds, one twice as wide and neither with exchanges of atoms, gave main values within 0.05 eV in 25. For a vacancy and an interstitial in SiC they differed by 0.6 and 0.7 eV (19 and 66%). In 6 cases the energy at some charge differed by over 0.1 eV, so the other charges and the levels are less sure. On 67 bindings in 14 semiconductors, r²SCAN in VASP differed by 0.024 eV (2%) on average, and at most by 0.18 eV (43%), for Cu in InP. That leaves out five in which VASP ended in another spin state, and those in which it gave no value. In 58 tests of r²SCAN, PBEsol and RPBE on small cells, these settings gave forces within 0.5% of those at 600 eV with the default cores.", "charge": {"at_the_core": 1, "in_the_perfect_crystal": 1}, "binding_energy_eV": {"r²SCAN": 0.41, "HSE06": 0.57, "dielectric-dependent r²SCAN hybrid": 0.49}, "agreement": "All find attraction. They span 0.16 eV, or 33% of their mean size.", "by_charge": {"+1": {"r²SCAN at the core": "9 Si at 2.67–3.16 Å, 5.0 μB", "r²SCAN in the perfect crystal": "10 Si at 2.47–2.75 Å, 5.0 μB", "binding_eV": {"r²SCAN": 0.41, "HSE06": 0.57}}, "0": {"r²SCAN at the core": "9 Si at 2.66–3.26 Å, 6.0 μB", "r²SCAN in the perfect crystal": "10 Si at 2.46–2.75 Å, 4.0 μB", "binding_eV": {"r²SCAN": 0.45}}, "−1": {"r²SCAN at the core": "not calculated", "r²SCAN in the perfect crystal": "leaves electrons in a band"}}, "charge_levels": {"about": "Transitions between the charges that count, in eV above the perfect crystal's valence edge, so with no shallow, hydrogen-like ones. HSE06 has only the charges that r²SCAN makes stable, or nearly so, in or near its gap, at the core or in the crystal. The core's are given only within the window in which the clean core stays neutral, as judged by the clean array's bands and by opening a bond to trap two carriers.", "r²SCAN": {"crystal's_gap": 0.77, "in_the_perfect_crystal": {"+1/0": 0.71}, "window": [0.14, 0.73], "at_the_core": {"+1/0": 0.67}, "binding_eV_with_the_Fermi_level_at_the_window's_ends": [0.41, 0.45]}, "HSE06": {"crystal's_gap": 1.15, "in_the_perfect_crystal": "none found", "window": [0.16, 1.11], "at_the_core": {"+1/0": 1.05}, "binding_eV_with_the_Fermi_level_at_the_window's_ends": [0.57, 0.63]}}, "by_place": {"about": "r²SCAN's binding at each unlike place that it relaxed, with the charge +1 there and in the perfect crystal.", "columns": ["x from the core's middle (Å)", "y", "the clean site's volume (% over the crystal's)", "nearest atoms", "binding (eV)"], "rows": [[-0.3, 1.2, 2.0, "9 Si at 2.67–3.16 Å", 0.41], [-0.4, -0.8, 4.4, "9 Si at 2.60–3.14 Å", 0.31], [-2.8, -4.1, 2.2, "10 Si at 2.48–2.85 Å", 0.09], [4.1, -1.4, 3.0, "11 Si at 2.52–3.14 Å", 0.09], [-2.9, -1.8, 2.3, "10 Si at 2.44–2.92 Å", 0.08]]}, "structures_in_r²SCAN": {"about": "Of the main states. Atoms are given in Å from the guest, with z along the line, and at the core y normal to {111}. The crystal's nearest neighbours are 2.36 Å apart. An interstitial's clean site is the six nearest atoms of the clean cell. A Löwdin charge depends on its basis, and suits only a comparison of the two places.", "clean_core": {"period_ang": 7.7, "in_7.70_ang_of_line": {"rings_of_3_4_5_or_7_atoms": {"5": 3}, "atoms_without_their_four_usual_neighbours": {}}, "shortest_and_longest_bonds_ang": {"Si–Si": [2.31, 2.46]}, "least_and_greatest_bond_angle_deg": [90, 126]}, "at_the_core": {"ang_from_the_core's_middle": 1.2, "side": "the extra half-plane's (compressed)", "clean_site's_Voronoi_volume_percent_over_the_crystal's": 2.0, "electron's_potential_energy_at_the_clean_site_over_the_far_atoms'_eV": -0.01, "nearest_atoms": "9 Si at 2.67–3.16 Å", "host_atoms_that_moved_over_0.3_bonds": 0, "Lowdin_charge_e": 0.8, "moment_added_to_the_cell_muB": 5.0, "guest's_Hirshfeld_moment_muB": 4.05, "charge_correction_eV": 0.07, "atoms": ["Cr 0.00 0.00 0.00", "Si 0.33 -0.38 2.62", "Si -0.73 2.60 -0.02", "Si -1.58 -1.38 -1.71", "Si 0.36 1.91 1.97", "Si 0.39 -0.39 -2.71", "Si 0.39 1.89 -2.03", "Si -2.74 -0.56 0.24", "Si 2.23 -1.37 1.54", "Si -1.74 -1.37 2.25", "Si -2.92 1.79 0.16", "Si 3.39 -0.56 -0.39", "Si 2.44 -1.40 -2.40", "Si 3.61 1.80 -0.24", "Si 2.57 2.64 1.72", "Si -1.41 -3.71 -1.26"]}, "in_the_perfect_crystal": {"nearest_atoms": "10 Si at 2.47–2.75 Å", "host_atoms_that_moved_over_0.3_bonds": 0, "Lowdin_charge_e": 0.72, "moment_added_to_the_cell_muB": 5.0, "guest's_Hirshfeld_moment_muB": 3.52, "charge_correction_eV": 0.07, "atoms": ["Cr 0.00 0.00 0.00", "Si -1.17 0.82 2.02", "Si -1.16 0.82 -2.02", "Si 0.00 -2.47 0.00", "Si 2.33 0.82 0.00", "Si -1.12 -1.59 1.94", "Si 1.12 1.59 1.94", "Si -2.24 1.59 0.00", "Si 2.24 -1.59 0.00", "Si -1.12 -1.59 -1.94", "Si 1.12 1.59 -1.94"]}}, "run_times": ["r²SCAN relaxation of the host alone in the dipole's cell, with a search for lower electronic states, in our DFT code (576 atoms): 293 s on 32 vCPUs (AMD EPYC).", "a search of a defect's sites and shapes, with the learned potential PET-OMat, 2 runs (576 atoms): 224 to 233 s each on 16 vCPUs (AMD EPYC, Intel Xeon).", "r²SCAN relaxation of the defect in the dipole's cell, with a search for lower electronic states, in our DFT code, 8 runs (577 atoms): 909 to 1,991 s each on 32 vCPUs (AMD EPYC).", "relaxations with a learned potential, and not DFT, 13 runs (577 atoms): 5 to 31 s each on one shared H100.", "r²SCAN relaxation of the defect in the dipole's cell, with a search for lower electronic states, in our DFT code, 5 runs (577 atoms): 53 to 81 s each on one H100.", "HSE06 single point of the defect in the dipole's cell, with a search for lower electronic states, in our DFT code, 2 runs (577 atoms): 85 to 149 s each on one H100.", "HSE06 single point of the host alone in the dipole's cell, with a search for lower electronic states, in our DFT code (576 atoms): 46 s on one H100.", "r²SCAN relaxation of carriers that the clean core traps, in the dipole's cell, with a search for lower electronic states, in our DFT code, 2 runs (576 atoms): 335 to 360 s each on 32 vCPUs (AMD EPYC).", "dielectric-dependent r²SCAN hybrid single point of the defect in the dipole's cell, with a search for lower electronic states, in our DFT code (577 atoms): 153 s on one H200.", "dielectric-dependent r²SCAN hybrid single point of the host alone in the dipole's cell, with a search for lower electronic states, in our DFT code (576 atoms): 57 s on one H200.", "r²SCAN relaxation of the host alone in the perfect supercell, with a search for lower electronic states, in our DFT code (576 atoms): 321 s on 32 vCPUs (AMD EPYC).", "r²SCAN relaxation of the defect in the perfect supercell, with a search for lower electronic states, in our DFT code, 3 runs (577 atoms): 1,171 to 1,380 s each on 32 vCPUs (AMD EPYC).", "HSE06 single point of the defect in the perfect supercell, with a search for lower electronic states, in our DFT code (577 atoms): 104 s on one H200.", "HSE06 single point of the host alone in the perfect supercell, with a search for lower electronic states, in our DFT code (576 atoms): 47 s on one H100.", "HSE06 single point of the defect in the perfect supercell, with a search for lower electronic states, in our DFT code (577 atoms): 140 s on one H100.", "dielectric-dependent r²SCAN hybrid single point of the defect in the perfect supercell, with a search for lower electronic states, in our DFT code (577 atoms): 132 s on one H100.", "dielectric-dependent r²SCAN hybrid single point of the host alone in the perfect supercell, with a search for lower electronic states, in our DFT code (576 atoms): 56 s on one H200."]}